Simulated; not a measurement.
{"material": "amorphous Hf₄₈Zr₂₈Al₂₄ oxide", "family": "amorphous high-κ oxides", "design": {"base": "Hf", "second": "Al", "second_percent": 24, "third": "Zr", "third_percent": 28, "fourth": null, "fourth_percent": 0, "nitrogen": 0}, "nominal_atomic_percent": {"Al": 8.33, "Hf": 16.67, "O": 65.28, "Zr": 9.72}, "method": "One cell of this glass, which learned potentials quenched from the melt and DFT then relaxed. One cell's values scatter about the glass's. Springs kept the hot anions from pairing. So fast a quench leaves more disorder than a real glass has, and the composition may really crystallise or unmix. VASP then calculated the cells in r²SCAN+rVV10 at one k-point, without spin. A cell counts as relaxed if no force is over 0.15 eV/Å. A learned potential proposes how the ions follow a strain or a field, and directions in which it slides are pinned. That can leave one cell's modulus a fifth too high. The moduli are Voigt's averages, an upper bound. Neighbours are counted within 1.32 times the cation's usual distance to its three nearest anions, and their means are over the cations. The mean bond length averages each kind of bond's median. The formation energy is from the elements' crystals and molecules, whose runs had their own cutoff and k-meshes, with no correction. The electrons' responses are plain r²SCAN's. The spectrum is of independent electrons on a finer mesh, with the empty bands raised by HSE06's shift. Tauc's line is fitted where α is 30,000 to 200,000 per cm, and no gap is given where it ends well below the cells' lowest transitions. The index is at 633 nm, from ε∞ in a finite field, with that spectrum's dispersion.", "check_against_measurements": {"summary": "Against measurements on dense films and bulk glasses of oxides and oxynitrides, this method's mean error, and its root-mean-square error in a change, were: density 1% low and 5% (45 cases); Young's modulus 18% low and 21% (29 cases); index 1% high and 3% (34 cases); dielectric constant κ 3% low and 37% (76 cases); Tauc gap 13% low and 23% (31 cases, and 1 with no value). Over amorphous materials of all sorts, they were 1% high and 2% for 50 bond lengths, and 1% high and 13% for 53 coordination numbers. No formation energy or thermal conductivity was compared.", "properties": {"density": {"bar": "met", "least_change_taken_as_resolved": "12%"}, "Young's modulus": {"bar": "missed, with an error in a change of 21% (23% among films), against a bar of 11% and 64% for predicting no change", "least_change_taken_as_resolved": "26%"}, "refractive index": {"bar": "missed, with an error in a change of 4.1% among films, against a bar of 3.5% and 19% for predicting no change", "least_change_taken_as_resolved": "7%"}, "dielectric constant κ": {"bar": "missed, with an error in a change of 37% (45% among films), against a bar of 15% and 90% for predicting no change", "least_change_taken_as_resolved": "57%"}, "Tauc gap": {"bar": "missed, with an error in a change of 23%, against a bar of 9% and 39% for predicting no change", "least_change_taken_as_resolved": "26%"}, "mean bond length": {"bar": "missed, with an error in a change of 2.7% among films, against a bar of 2% and 22% for predicting no change", "least_change_taken_as_resolved": "4%"}, "mean coordination number": {"bar": "missed, with an error in a change of 13% (15% among films), against a bar of 10% and 69% for predicting no change", "least_change_taken_as_resolved": "17%"}}}, "atoms_in_the_cell": {"Al": 10, "Hf": 17, "O": 67, "Zr": 9}, "density_g_per_cm3": 7.003, "youngs_modulus_gpa": 142.793, "mean_coordination": 5.944, "mean_bond_length_angstrom": 2.047, "formation_energy_ev_per_atom": -3.594, "static_dielectric_constant": 16.0, "refractive_index": 2.027, "tauc_gap_ev": 5.492, "bulk_modulus_gpa": 113.404, "shear_modulus_gpa": 55.34, "electronic_dielectric_constant": 3.995, "hse06_gap_between_levels_at_gamma_ev": 5.404, "failures": [], "structure_from_the_learned_potential": {"cubic_cell_side_angstrom": 10.719, "positions_angstrom": {"Al": [[4.42, 6.264, 5.808], [9.944, 7.151, 7.053], [0.782, 4.071, 1.537], [0.857, 0.609, 7.337], [9.76, 9.551, 5.938], [0.502, 1.067, 1.211], [5.802, 0.343, 6.094], [9.55, 1.645, 9.568], [3.911, 10.612, 8.063], [2.891, 9.84, 0.17]], "Hf": [[6.55, 3.301, 4.8], [10.129, 6.597, 2.024], [3.89, 10.608, 3.158], [8.686, 3.514, 1.853], [7.273, 9.673, 8.499], [3.684, 4.453, 8.39], [0.634, 3.957, 7.34], [3.762, 4.316, 3.291], [10.365, 9.126, 9.641], [3.306, 2.031, 0.25], [4.314, 7.402, 2.179], [9.161, 4.835, 9.489], [6.477, 2.446, 8.295], [2.227, 8.162, 7.58], [1.534, 6.605, 10.293], [7.061, 8.639, 0.942], [7.138, 6.185, 7.108]], "O": [[0.02, 0.511, 8.917], [1.609, 2.086, 6.766], [2.936, 7.242, 5.947], [0.441, 7.627, 8.343], [4.789, 2.479, 4.091], [10.602, 3.49, 2.987], [10.45, 7.35, 0.125], [8.46, 7.402, 5.965], [8.437, 8.936, 10.093], [10.628, 0.362, 5.865], [0.567, 5.109, 9.121], [7.378, 4.257, 8.266], [5.969, 7.049, 0.439], [5.731, 0.369, 8.047], [2.494, 0.895, 4.208], [5.892, 7.162, 5.457], [4.734, 4.646, 5.111], [2.213, 3.421, 4.247], [4.085, 9.267, 1.322], [3.923, 3.616, 1.407], [2.694, 3.142, 9.415], [1.789, 8.765, 10.026], [9.607, 2.013, 0.591], [10.337, 3.181, 5.662], [0.389, 8.383, 2.806], [8.222, 3.032, 3.829], [4.751, 3.078, 7.386], [4.059, 8.804, 8.319], [5.486, 2.467, 10.097], [6.974, 9.753, 6.403], [2.513, 4.431, 6.758], [6.573, 7.789, 8.425], [2.879, 6.466, 8.688], [2.121, 10.154, 7.508], [1.432, 5.682, 1.434], [10.642, 0.809, 2.905], [10.454, 10.247, 0.653], [10.467, 5.534, 6.445], [3.119, 6.24, 3.51], [3.457, 0.365, 9.714], [3.432, 6.96, 0.394], [7.87, 1.154, 9.282], [6.755, 1.904, 6.182], [0.391, 8.278, 5.901], [1.434, 2.598, 0.967], [8.842, 9.564, 4.423], [4.057, 0.69, 6.403], [8.671, 5.378, 2.821], [9.292, 9.338, 7.685], [6.786, 2.812, 1.68], [5.046, 5.939, 7.466], [10.044, 4.692, 0.731], [9.837, 3.097, 8.612], [4.736, 1.002, 1.587], [6.171, 9.938, 10.347], [8.664, 7.999, 2.005], [5.341, 5.471, 2.476], [7.738, 4.598, 0.21], [2.207, 0.367, 1.233], [0.222, 6.086, 3.879], [8.824, 6.404, 8.32], [3.165, 8.742, 3.546], [7.702, 10.507, 1.793], [4.957, 5.121, 9.801], [6.093, 8.283, 2.809], [7.603, 4.836, 5.605], [5.529, 10.359, 4.412]], "Zr": [[0.684, 1.908, 4.423], [4.834, 7.175, 9.402], [6.938, 8.647, 4.663], [1.611, 7.555, 4.259], [3.447, 2.551, 5.777], [5.79, 4.515, 0.767], [6.468, 1.026, 0.662], [9.593, 9.786, 2.511], [9.519, 4.748, 4.656]]}}, "structure_relaxed_by_dft": {"cubic_cell_side_angstrom": 10.721, "positions_angstrom": {"Al": [[4.436, 6.274, 5.814], [9.949, 7.15, 7.067], [0.775, 4.072, 1.529], [0.858, 0.603, 7.343], [9.768, 9.546, 5.937], [0.501, 1.067, 1.208], [5.805, 0.346, 6.094], [9.55, 1.645, 9.562], [3.908, 10.608, 8.065], [2.897, 9.841, 0.166]], "Hf": [[6.558, 3.307, 4.793], [10.127, 6.598, 2.028], [3.888, 10.609, 3.15], [8.689, 3.507, 1.861], [7.275, 9.683, 8.506], [3.683, 4.466, 8.387], [0.634, 3.957, 7.344], [3.765, 4.314, 3.292], [10.356, 9.117, 9.649], [3.301, 2.036, 0.251], [4.311, 7.402, 2.177], [9.174, 4.846, 9.494], [6.482, 2.447, 8.285], [2.222, 8.16, 7.572], [1.534, 6.61, 10.29], [7.049, 8.651, 0.954], [7.147, 6.187, 7.119]], "O": [[0.019, 0.508, 8.919], [1.611, 2.083, 6.784], [2.947, 7.24, 5.943], [0.446, 7.629, 8.356], [4.787, 2.496, 4.097], [10.606, 3.484, 2.978], [10.443, 7.342, 0.121], [8.476, 7.392, 5.963], [8.427, 8.945, 10.106], [10.636, 0.358, 5.866], [0.563, 5.112, 9.126], [7.38, 4.263, 8.269], [5.965, 7.051, 0.443], [5.73, 0.369, 8.049], [2.5, 0.898, 4.203], [5.909, 7.167, 5.474], [4.726, 4.66, 5.109], [2.213, 3.416, 4.243], [4.095, 9.274, 1.319], [3.928, 3.615, 1.402], [2.698, 3.15, 9.415], [1.79, 8.764, 10.03], [9.608, 2.012, 0.587], [10.357, 3.185, 5.661], [0.387, 8.38, 2.807], [8.24, 3.033, 3.839], [4.759, 3.087, 7.39], [4.059, 8.804, 8.311], [5.495, 2.467, 10.096], [6.982, 9.761, 6.408], [2.51, 4.427, 6.754], [6.575, 7.796, 8.423], [2.881, 6.47, 8.679], [2.126, 10.156, 7.504], [1.423, 5.683, 1.428], [10.643, 0.806, 2.899], [10.459, 10.247, 0.65], [10.46, 5.535, 6.462], [3.109, 6.239, 3.492], [3.454, 0.369, 9.714], [3.429, 6.965, 0.392], [7.872, 1.151, 9.273], [6.761, 1.906, 6.18], [0.401, 8.273, 5.917], [1.428, 2.6, 0.953], [8.851, 9.56, 4.424], [4.059, 0.697, 6.41], [8.668, 5.377, 2.824], [9.296, 9.33, 7.687], [6.781, 2.814, 1.7], [5.055, 5.936, 7.468], [10.036, 4.701, 0.738], [9.839, 3.1, 8.613], [4.735, 1.007, 1.59], [6.164, 9.947, 10.347], [8.659, 7.997, 1.998], [5.34, 5.468, 2.477], [7.74, 4.568, 0.204], [2.208, 0.365, 1.234], [0.219, 6.082, 3.884], [8.826, 6.418, 8.333], [3.155, 8.746, 3.533], [7.697, 10.51, 1.8], [4.949, 5.122, 9.803], [6.081, 8.286, 2.816], [7.598, 4.827, 5.615], [5.522, 10.359, 4.418]], "Zr": [[0.683, 1.904, 4.417], [4.839, 7.178, 9.4], [6.944, 8.657, 4.667], [1.62, 7.544, 4.256], [3.439, 2.552, 5.787], [5.793, 4.518, 0.763], [6.468, 1.033, 0.66], [9.596, 9.785, 2.51], [9.52, 4.755, 4.667]]}}, "run_times": ["melt and quench on the learned potential PET-MAD-S 1.6 (with VASP's single points, to correct its pressure), 6 runs (98 to 103 atoms): 3,127 to 8,820 s each on 4 vCPUs (AMD EPYC, Intel Xeon).", "r²SCAN+rVV10 relaxation in VASP, 6 runs (98 to 103 atoms): 404 to 671 s each on 16 vCPUs (AMD EPYC).", "r²SCAN response to a field in VASP, 4 runs (98 to 103 atoms): 853 to 1,927 s each on 16 vCPUs (AMD EPYC, Intel Xeon).", "r²SCAN+rVV10 force constants in VASP, 4 runs (98 to 103 atoms): 446 to 880 s each on 16 vCPUs (AMD EPYC, Intel Xeon).", "r²SCAN+rVV10 elastic constants in VASP, 6 runs (98 to 103 atoms): 687 to 3,142 s each on 16 vCPUs (AMD EPYC, Intel Xeon).", "HSE06 levels in VASP, 4 runs (98 to 103 atoms): 175 to 270 s each on 16 vCPUs (AMD EPYC, Intel Xeon).", "r²SCAN optical spectrum in VASP, 4 runs (98 to 103 atoms): 400 to 1,060 s each on 16 vCPUs (AMD EPYC, Intel Xeon)."]}